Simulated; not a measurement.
{"reaction": "[Zr(H₃SiO₄)(OH)(H₂O)₆]²⁺ ⇌ [Zr(H₃SiO₄)(OH)₂(H₂O)₃]⁺ + 2 H₂O + H⁺", "what": "Loss of a proton from Zr(IV) with 1 × silicate, at a net charge of +2", "ligand": {"name": "silicate", "as_a_neutral_molecule": "H₄SiO₄", "SMILES_without_its_movable_protons,_and_with_its_donors_numbered": "[O-:1][Si]([O-:2])([O-:3])[O-:4]"}, "about": "An equilibrium in water at 25 °C and infinite dilution, of the sort that decides what wet etches, cleans and polishes dissolve and keep in solution. A complex here has one central atom, and is given in its lowest form found, with whatever number of bound waters that has. Ions and ligands are crossed to fill series, so many of these species would really precipitate, polymerise or react further, or form too slowly to be seen, and none of that is considered.", "series": ["Loss of a proton from M(IV) with 1 × silicate, at a net charge of +2", "Loss of a proton from Zr(IV) with 1 × L, at a net charge of +2", "Loss of a proton from Zr(IV) with n × silicate, at a net charge of +2", "Loss of a proton from Zr(IV) with 1 × silicate, at a net charge of q"], "method": {"solvent": "There are two models of the water, both inside a continuum. The fuller one gives each solute 12 explicit outer waters, beyond any that are bound to its centre. The other has no outer waters. The continuum has no hydrogen bonds, and hydrates small or highly charged ions too weakly, so without outer waters a reaction that neutralises charge is often too favourable by many powers of ten.", "structures": "The learned potential OrbMol-v2, with a cheap continuum and corrections from DFT, searched the number of bound waters, the donors, the protons' places, the shape and the conformation. The lowest forms were then relaxed in B3LYP-D4 by PySCF, in C-PCM water with SMD's radii, with def2-SVP on H to F, def2-TZVP on heavier atoms (less the main groups' f functions), and diffuse functions on N, chalcogens and halogens. They were ranked by their free energy in ωB97M-V, the main method, less 8 kJ/mol for each bound water, which is our estimate of its gain from outer waters. The lowest was given outer waters, as were any close second and any likely form with one or two more bound waters, which may last only among outer ones. The lowest of those was then taken, by that method and the potential's vibrations, or by DFT's own where those were in doubt. It's used in every method. The model with no outer waters uses the form from which that cluster was begun, which needn't be its own lowest. Except under its clusters, a species is described below as it is with no outer waters.", "outer_waters": "The learned potential searched about 250 arrangements of the outer waters on that form, and B3LYP-D4 relaxed the whole of the likeliest cluster in which the solute keeps its protons and ligands. Its vibrations are from one-sided differences of DFT's forces, less the potential's estimate of their anharmonic error. A solute X has the chemical potential of X(H₂O)₁₂, less that of (H₂O)₁₂ at a twelfth of the liquid's concentration. One minimum so stands for the liquid's many arrangements. Bound waters may come off as it relaxes, which leaves more than 12 outer ones, and those further ones are subtracted at water's own chemical potential. The solute's conformation isn't searched again among the waters, so it may keep an inner hydrogen bond that they would really open. A free ligand, or an ion with only water's ligands, usually has the mean of two or three independent searches. Any CCSD(T) value with outer waters is ωB97M-V's, plus what CCSD(T) changes in the reaction without them, in which each proton is for this counted as H₃O⁺ less H₂O. There is none if a species has another form among the waters.", "free_energies": "All methods share the terms for nuclear motion: a rigid rotor with B3LYP-D4's unscaled harmonic vibrations, from differences of its forces, with Grimme's free-rotor entropy for modes under about 100 cm⁻¹. Small imaginary wavenumbers, which waters' nearly free turns often give, count as real. The terms include the spin's multiplicity and the symmetry number, which for a complex and its clusters is that of its donors on the nearest ideal polyhedron, halved if it's chiral and its ligand isn't. A linear complex has the whole molecule's, if that is larger. Other forms, conformers and orbital degeneracy aren't counted. Solutes are at 1 mol/L, and water is the pure liquid.", "stand_ins": "So it searched again, with a closed-shell element standing in for the centre, for the outer waters of [Zr(H₃SiO₄)(OH)(H₂O)₆]²⁺, and for the outer waters of [Zr(H₃SiO₄)(OH)₂(H₂O)₃]⁺. DFT relaxed both results with the real element, and the second was taken if it was clearly lower or a new form.", "energies": "Final energies are single points by PySCF, in the def2-TZVPD basis with density fitting, in SMD's continuum of water at 25 °C, with SMD18's radii for Br and I and at least 2 Å for each metal. Elements past Kr have def2's scalar-relativistic core potentials, and there is no other relativity, no spin–orbit coupling and no counterpoise correction. The second continuum is C-PCM, with 1.2 times the van der Waals radii (1.32 Å for H, and at least 2.4 Å for metals) and no surface tensions. The values in a vacuum are on the same structures. There most ions with two or more negative charges don't bind their last electrons, which only the basis holds in. ωB97M-V was repeated in def2-QZVPPD, as a check of the basis. Psi4 repeated ωB97M-V as a second code, with PCMSolver's IEF-PCM on the same spheres, in the median of five tilings. It began from PySCF's orbitals in a small basis, and took from PySCF SMD's surface tensions and any core potentials' integrals. ", "water": "With outer waters, a water molecule's chemical potential is the step from (H₂O)₁₂ to (H₂O)₁₃, by the means of about 16 searches of each. Without them, it's that of one molecule in the continuum, at 55.34 mol/L.", "protons": "With outer waters, the proton's chemical potential is calculated, as the step from (H₂O)₁₂ to H⁺(H₂O)₁₂. Without them it isn't calculated: its hydration free energy is −1112.5 kJ/mol, which Tissandier and colleagues derived from measurements (as given by Kelly, Cramer and Truhlar, J. Phys. Chem. B 111, 408).", "properties": "Charges, spins and Wiberg's bond orders are of ωB97M-V's orbitals in SMD, in intrinsic atomic orbitals that are built on the free atoms' Hartree–Fock orbitals. The frontier levels are that calculation's too, where the lowest empty one is often a diffuse state, and the dipole is about the centre of mass.", "tests": "Of 464 species that were searched again with twice the starts, 13 came out over 14 kJ/mol lower with outer waters, which is 2.5 powers of ten in a constant, and 13 as much higher. The largest fall was 25 kJ/mol. Of 925 searches of outer waters on ions that had several, 1 ended over 25 kJ/mol above their middle one, or the lower of two. Such a stray is left out, but wouldn't be noticed in a complex with a ligand, which nearly always has only one. In 189 reactions with no outer waters, ωB97M-V/def2-QZVPPD was 2.9 kJ/mol from the main method on average (4.2% of their free energies' mean size). In 189 reactions with no outer waters, ωB97M-V by Psi4 was 0.9 kJ/mol from the main method on average (1.3% of their free energies' mean size).", "runs": "The runs below include those on rival forms, whose warnings needn't apply to the forms that are used."}, "doubts": ["Some of these results are doubtful; see the notes after them."], "results": [{"model": "with 12 outer waters", "equation": "[Zr(H₃SiO₄)(OH)(H₂O)₆]²⁺ ⇌ [Zr(H₃SiO₄)(OH)₂(H₂O)₃]⁺ + 2 H₂O + H⁺", "known_error": "Against 183 pKa values of complexes and oxoacids that were measured, or follow from measured constants, ωB97M-V's values with 12 outer waters were 1.6 powers of ten off on average (26% of their mean size), with a mean error of −0.3. The other methods' average misses were: PBE0-D3(BJ) 2.2, r²SCAN-D4 2.6, CCSD(T) 2.1 (on 81). Between like-charged cases that differ only in the ion or the ligand, the 1548 changes were off by 55% of their measured mean size, and 90% of the 1221 of a power of ten or more had the right sign. Within one oxidation state, the 563 changes were off by 80% of their measured mean size, and 85% of the 362 of a power of ten or more had the right sign. The check of ωB97M-V, whose marks were 2 powers of ten, 50% and 85%, was missed. For the 27 with this case's charges, the mean error was −0.4, with a standard deviation of 1.6. For the 2 with this ion, the mean error was −2.1. For the 2 with this ligand, the mean error was +1.0.", "scatter": "Independent searches of one solute's outer waters scatter by about 6 kJ/mol, which here is a standard deviation of about 1.4 in the value.", "pKa": {"ωB97M-V": 3.9, "PBE0-D3(BJ)": -1.3, "r²SCAN-D4": 0.8}, "agreement": "The 3 methods differ in sign, and span 5.2, or 133% of ωB97M-V's value. They share the structures and the model of the water, whose errors aren't in that spread."}, {"model": "with no outer waters", "equation": "[Zr(H₃SiO₄)(OH)(H₂O)₆]²⁺ ⇌ [Zr(H₃SiO₄)(OH)₂(H₂O)₃]⁺ + 2 H₂O + H⁺", "known_error": "Against 184 pKa values of complexes and oxoacids that were measured, or follow from measured constants, ωB97M-V's values with no outer waters were 3.7 powers of ten off on average (61% of their mean size), with a mean error of −1.6. The other methods' average misses were: PBE0-D3(BJ) 3.7, r²SCAN-D4 3.6, LC-ωPBE-D3(BJ) 3.8, CCSD(T) 4.3 (on 98). Between like-charged cases that differ only in the ion or the ligand, the 1583 changes were off by 91% of their measured mean size, and 87% of the 1256 of a power of ten or more had the right sign. Within one oxidation state, the 564 changes were off by 118% of their measured mean size, and 85% of the 363 of a power of ten or more had the right sign. The check of ωB97M-V, whose marks were 2 powers of ten, 50% and 85%, was missed. For the 27 with this case's charges, the mean error was −3.1, with a standard deviation of 2.6. For the 2 with this ion, the mean error was −3.8. For the 2 with this ligand, the mean error was +2.7.", "pKa": {"ωB97M-V": -6.3, "PBE0-D3(BJ)": -5.9, "r²SCAN-D4": -5.0, "LC-ωPBE-D3(BJ)": -5.4}, "agreement": "The 4 methods agree in sign, and span 1.3, or 21% of ωB97M-V's value. They share the structures and the model of the water, whose errors aren't in that spread.", "in_another_continuum": {"ωB97M-V in C-PCM": -9.1}, "repeats": {"ωB97M-V": -6.28, "ωB97M-V/def2-QZVPPD": -5.83, "ωB97M-V by Psi4": -8.75}}], "free_energy's_parts_kJ_per_mol": {"ωB97M-V energy in a vacuum": 702.4, "ωB97M-V SMD solvation": 508.8, "the protons' cited hydration": -1112.5, "B3LYP-D4 nuclear motion, with spin and symmetry": -134.6, "total with no outer waters": -35.9, "ωB97M-V change to the model with outer waters": 58.0, "total with 12 outer waters": 22.1}, "species": [{"species": "[Zr(H₃SiO₄)(OH)(H₂O)₆]²⁺", "spin": "singlet", "coordination_number": 8, "shape": "dodecahedral", "bonds_to_the_centre": [{"donor": "O of H₃SiO₄", "B3LYP-D4_lengths_Å": [2.005], "ωB97M-V_bond_orders": [0.79]}, {"donor": "OH", "B3LYP-D4_lengths_Å": [1.994], "ωB97M-V_bond_orders": [0.9]}, {"donor": "H₂O", "B3LYP-D4_lengths_Å": [2.298, 2.313, 2.324, 2.34, 2.361, 2.371], "ωB97M-V_bond_orders": [0.34, 0.33, 0.33, 0.32, 0.29, 0.29]}], "ωB97M-V_charges_e": {"Zr": 1.77, "H₃SiO₄": -0.43, "H₂O, on average": 0.18, "OH": -0.43}, "the_ligands'_movable_protons_are_on": {"O": 3}, "most_positive_proton": {"on": "O", "ωB97M-V_charge_e": 0.442, "B3LYP-D4_bond_length_Å": 0.971}, "ωB97M-V_levels_eV": {"highest filled": -11.175, "lowest empty": 0.296}, "ωB97M-V_dipole_D": 23.31, "ωB97M-V_SMD_solvation_energy_kJ_per_mol": -1002.2, "B3LYP-D4_zero_point_energy_kJ_per_mol": 554.6, "symmetry_number": 0.5, "searched": {"relaxations by the learned potential": 440, "constitutions ranked by DFT": 38, "forms that DFT began to relax": 9}, "other_forms": [{"form": "[Zr(H₃SiO₄)(OH)(H₂O)₅]²⁺", "spin": "singlet", "shape": "pentagonal bipyramidal", "donors": {"O of H₃SiO₄": 1, "H₂O": 5, "OH": 1}, "the_ligands'_movable_protons_are_on": {"O": 3}, "free_energy_above_it_with_no_outer_waters_kJ_per_mol": {"ωB97M-V": -3.5, "PBE0-D3(BJ)": -10.0, "r²SCAN-D4": -4.2, "LC-ωPBE-D3(BJ)": -8.2}}, {"form": "[Zr(H₃SiO₄)(OH)(H₂O)₄]²⁺", "spin": "singlet", "shape": "octahedral", "donors": {"O of H₃SiO₄": 1, "H₂O": 4, "OH": 1}, "the_ligands'_movable_protons_are_on": {"O": 3}, "free_energy_above_it_with_no_outer_waters_kJ_per_mol": {"ωB97M-V": -6.9, "PBE0-D3(BJ)": -17.6, "r²SCAN-D4": -4.0, "LC-ωPBE-D3(BJ)": -18.2}}], "B3LYP-D4_harmonic_wavenumbers_cm⁻¹": "27 42 52 96 111 116 140 142 150 165 171 185 192 198 203 206 223 226 235 239 245 251 256 260 275 276 284 289 300 313 323 328 331 340 372 379 393 411 432 434 451 474 495 534 565 595 601 630 656 693 704 768 779 815 842 863 894 944 1011 1557 1565 1574 1594 1609 1621 3406 3729 3740 3743 3746 3747 3805 3811 3812 3814 3817 3818 3819 3822 3824 3831", "B3LYP-D4_atoms_Å": "Zr 0.000 0.000 0.000; O -1.476 -0.522 1.252; Si -2.849 -1.226 1.688; O -4.030 -0.183 2.131; O -2.722 -2.164 3.023; O -3.278 -2.104 0.351; O -1.029 -1.822 -1.095; O 1.085 1.883 -0.947; O 1.433 0.514 1.287; O -1.354 0.822 -1.685; O 0.856 -2.031 0.737; O -0.943 2.000 0.764; O 1.412 -0.721 -1.663; H 1.035 2.044 -1.904; H 1.426 -1.660 -1.913; H -0.733 2.808 0.267; H 1.700 -0.044 2.031; H -2.032 -2.843 3.046; H -1.936 -2.045 -0.773; H 1.821 -2.121 0.793; H -1.404 1.777 -1.857; H -4.042 -2.700 0.367; H -4.340 0.467 1.482; H -1.904 1.994 0.903; H 2.022 1.962 -0.704; H 1.507 -0.213 -2.486; H -1.372 0.384 -2.552; H -1.033 -1.889 -2.062; H 0.536 -2.786 0.215", "forms_compared_with_outer_waters": {"about": "Each is from its own search, and as DFT left it. Their free energies are by ωB97M-V and the learned potential's vibrations, and are unsure by about 10 kJ/mol. ", "forms": [{"form": "[Zr(H₃SiO₄)(OH)(H₂O)₆]²⁺", "spin": "singlet", "shape": "dodecahedral", "donors": {"O of H₃SiO₄": 1, "H₂O": 6, "OH": 1}, "the_ligands'_movable_protons_are_on": {"O": 3}, "free_energy_kJ_per_mol": 0}, {"form": "[Zr(H₃SiO₄)(OH)(H₂O)₅]²⁺", "spin": "singlet", "shape": "pentagonal bipyramidal", "donors": {"O of H₃SiO₄": 1, "H₂O": 5, "OH": 1}, "the_ligands'_movable_protons_are_on": {"O": 3}, "free_energy_kJ_per_mol": 17}]}, "its_clusters_with_outer_waters": [{"hydrogen_bonds_given_to_the_outer_waters": 13, "hydrogen_bonds_taken_from_them": 2, "ωB97M-V_charge_on_them_e": 0.75, "B3LYP-D4_bonds_to_the_centre_Å": {"O of H₃SiO₄": [2.001], "OH": [2.099], "H₂O": [2.252, 2.263, 2.274, 2.322, 2.337, 2.391]}, "ωB97M-V_chemical_potential_less_that_with_no_outer_waters_kJ_per_mol": -59.6}], "the_first_cluster's_B3LYP-D4_atoms_Å": "Zr 0.000 0.000 0.000; O -1.490 -0.620 1.183; Si -2.784 -1.469 1.610; O -4.027 -0.467 1.986; O -2.426 -2.499 2.830; O -3.270 -2.455 0.372; O -0.568 -2.153 -0.871; O 0.908 1.788 -1.170; O 1.114 0.991 1.478; O -1.275 0.254 -1.852; O 1.118 -1.602 1.283; O -1.280 1.847 0.345; O 1.671 -0.779 -1.292; H 1.017 1.787 -2.152; H 1.957 -1.715 -1.141; H -1.136 2.736 -0.050; H 1.732 0.351 1.863; H -1.560 -2.325 3.275; H -1.473 -2.407 -0.605; H 0.745 -1.816 2.171; H -1.433 1.138 -2.273; H -3.857 -2.078 -0.300; H -3.727 0.425 2.282; H -1.845 1.929 1.151; H 1.699 2.219 -0.782; H 2.511 -0.246 -1.299; H -1.158 -0.404 -2.582; H -0.555 -2.210 -1.856; H 1.506 -2.400 0.869; O -0.677 -1.752 -3.553; H -1.275 -2.152 -4.201; H 0.123 -1.429 -4.051; O 2.601 -3.153 -0.409; H 2.653 -4.009 -0.858; H 3.532 -2.838 -0.271; O 3.001 2.539 0.420; H 3.232 3.384 0.832; H 2.336 2.087 1.008; O -2.715 1.859 2.668; H -1.927 1.608 3.214; H -3.068 2.674 3.054; O 0.927 1.909 -3.888; H 1.437 2.632 -4.285; H -0.004 2.230 -3.837; O 4.031 0.508 -1.097; H 4.458 0.840 -1.902; H 3.834 1.304 -0.548; O 1.486 -0.659 -4.721; H 2.254 -0.934 -4.196; H 1.321 0.277 -4.455; O 4.987 -1.902 -0.078; H 4.720 -1.001 -0.374; H 5.253 -1.797 0.848; O -1.585 2.634 -3.095; H -1.480 3.324 -2.398; H -2.409 2.835 -3.563; O 0.003 -1.749 3.773; H -0.095 -0.776 3.929; H 0.449 -2.109 4.554; O -0.366 0.987 3.761; H 0.182 1.098 2.936; H 0.065 1.529 4.439; O -1.077 4.275 -0.935; H -0.203 4.697 -0.957; H -1.692 4.975 -0.663"}, {"species": "[Zr(H₃SiO₄)(OH)₂(H₂O)₃]⁺", "spin": "singlet", "coordination_number": 6, "shape": "distorted octahedral", "opposite_each_other": ["H₂O and O of H₃SiO₄", "H₂O and OH", "H₂O and OH"], "bonds_to_the_centre": [{"donor": "O of H₃SiO₄", "B3LYP-D4_lengths_Å": [2.016], "ωB97M-V_bond_orders": [0.76]}, {"donor": "OH", "B3LYP-D4_lengths_Å": [1.97, 1.971], "ωB97M-V_bond_orders": [0.94, 0.95]}, {"donor": "H₂O", "B3LYP-D4_lengths_Å": [2.285, 2.287, 2.31], "ωB97M-V_bond_orders": [0.33, 0.33, 0.3]}], "ωB97M-V_charges_e": {"Zr": 1.75, "H₃SiO₄": -0.45, "H₂O, on average": 0.17, "OH, on average": -0.41}, "the_ligands'_movable_protons_are_on": {"O": 3}, "most_positive_proton": {"on": "O", "ωB97M-V_charge_e": 0.446, "B3LYP-D4_bond_length_Å": 0.971}, "ωB97M-V_levels_eV": {"highest filled": -11.085, "lowest empty": 0.376}, "ωB97M-V_dipole_D": 19.29, "ωB97M-V_SMD_solvation_energy_kJ_per_mol": -431.8, "B3LYP-D4_zero_point_energy_kJ_per_mol": 377.9, "symmetry_number": 1, "searched": {"relaxations by the learned potential": 220, "constitutions ranked by DFT": 28, "forms that DFT began to relax": 9}, "other_forms": [{"form": "[Zr(H₃SiO₄)(OH)₂(H₂O)₅]⁺", "spin": "singlet", "shape": "dodecahedral", "donors": {"O of H₃SiO₄": 1, "OH": 2, "H₂O": 5}, "the_ligands'_movable_protons_are_on": {"O": 3}, "free_energy_above_it_with_no_outer_waters_kJ_per_mol": {"ωB97M-V": 37.6, "PBE0-D3(BJ)": 50.4, "r²SCAN-D4": 36.7, "LC-ωPBE-D3(BJ)": 51.0}}, {"form": "[Zr(H₃SiO₄)(OH)₂(H₂O)₄]⁺", "spin": "singlet", "shape": "pentagonal bipyramidal", "donors": {"O of H₃SiO₄": 1, "H₂O": 4, "OH": 2}, "the_ligands'_movable_protons_are_on": {"O": 3}, "free_energy_above_it_with_no_outer_waters_kJ_per_mol": {"ωB97M-V": 35.2, "PBE0-D3(BJ)": 39.1, "r²SCAN-D4": 32.0, "LC-ωPBE-D3(BJ)": 42.5}}], "B3LYP-D4_harmonic_wavenumbers_cm⁻¹": "25 39 54 85 91 108 114 132 136 152 161 166 172 172 185 205 211 227 234 255 262 280 285 297 318 324 329 336 341 368 376 410 480 527 540 543 596 618 751 781 800 846 862 892 944 1002 1564 1568 1580 3362 3746 3748 3797 3812 3816 3819 3823 3828 3842 3845", "B3LYP-D4_atoms_Å": "Zr 0.000 0.000 0.000; O -0.834 1.234 -3.515; Si -1.817 1.868 -2.341; O -1.353 1.106 -1.005; O -3.399 1.683 -2.719; O -1.691 3.498 -2.256; O 1.882 -1.237 0.384; O 1.647 1.541 -0.498; O -0.028 0.878 1.764; O -1.011 -1.645 0.393; O 0.585 -0.574 -2.135; H 1.504 -0.779 -2.370; H 2.746 -0.939 0.055; H -0.843 3.879 -1.986; H -1.171 -2.494 -0.040; H 0.274 1.721 2.128; H 2.232 1.429 -1.265; H -3.742 0.787 -2.854; H 2.188 1.922 0.212; H -0.932 1.496 -4.442; H 0.212 0.008 -2.845; H 1.855 -2.201 0.268", "forms_compared_with_outer_waters": {"about": "Each is from its own search, and as DFT left it. Their free energies are by ωB97M-V and the learned potential's vibrations, and are unsure by about 10 kJ/mol. ", "forms": [{"form": "[Zr(H₃SiO₄)(OH)₂(H₂O)₃]⁺", "spin": "singlet", "shape": "octahedral", "donors": {"O of H₃SiO₄": 1, "H₂O": 3, "OH": 2}, "the_ligands'_movable_protons_are_on": {"O": 3}, "free_energy_kJ_per_mol": 0}, {"form": "[Zr(H₃SiO₄)(OH)₂(H₂O)₅]⁺", "spin": "singlet", "shape": "dodecahedral", "donors": {"O of H₃SiO₄": 1, "OH": 2, "H₂O": 5}, "the_ligands'_movable_protons_are_on": {"O": 3}, "free_energy_kJ_per_mol": 11}]}, "its_clusters_with_outer_waters": [{"hydrogen_bonds_given_to_the_outer_waters": 9, "hydrogen_bonds_taken_from_them": 5, "ωB97M-V_charge_on_them_e": 0.49, "B3LYP-D4_bonds_to_the_centre_Å": {"O of H₃SiO₄": [1.996], "OH": [1.993, 2.021], "H₂O": [2.243, 2.255, 2.321]}, "ωB97M-V_chemical_potential_less_that_with_no_outer_waters_kJ_per_mol": -26.7}], "the_first_cluster's_B3LYP-D4_atoms_Å": "Zr 0.000 0.000 0.000; O -0.864 2.082 -3.058; Si -1.907 2.306 -1.781; O -1.254 1.439 -0.584; O -3.405 1.790 -2.176; O -2.041 3.886 -1.398; O 1.569 -1.618 -0.074; O 1.685 1.465 -0.209; O 0.217 0.295 1.959; O -1.395 -1.459 -0.096; O 0.407 -0.216 -2.275; H 1.357 -0.159 -2.556; H 2.505 -1.314 -0.282; H -1.272 4.229 -0.866; H -1.336 -2.382 0.188; H 1.022 0.117 2.496; H 1.837 1.976 -1.042; H -3.494 0.800 -2.135; H 2.516 1.447 0.332; H -1.180 2.290 -3.979; H -0.050 0.509 -2.765; H 1.344 -2.294 -0.772; O 2.745 -2.780 2.249; H 2.162 -2.521 1.507; H 3.617 -2.912 1.808; O 2.623 -0.271 3.240; H 2.779 -0.212 4.195; H 2.736 -1.229 2.993; O -0.260 3.009 2.347; H -0.077 2.043 2.239; H 0.282 3.286 3.101; O 0.709 -3.110 -2.129; H 0.422 -2.277 -2.548; H 1.376 -3.477 -2.728; O 0.137 4.516 0.084; H 0.039 3.961 0.899; H 0.871 4.110 -0.402; O 1.813 2.719 -2.595; H 2.037 3.656 -2.701; H 0.867 2.625 -2.853; O 2.986 0.259 -2.996; H 2.780 1.221 -3.008; H 3.294 0.038 -3.888; O -1.772 2.662 -5.504; H -1.106 3.072 -6.079; H -2.064 1.875 -5.991; O -3.392 -0.916 -1.897; H -3.157 -1.373 -2.718; H -2.669 -1.147 -1.257; O 4.023 -0.804 -0.658; H 3.821 -0.390 -1.528; H 4.136 -0.063 -0.021; O 3.869 1.134 1.296; H 4.453 1.846 1.597; H 3.515 0.686 2.106; O 5.108 -2.929 0.767; H 5.199 -3.748 0.257; H 4.820 -2.252 0.116"}], "notes_on_the_results": {"doubts": ["[Zr(H₃SiO₄)(OH)(H₂O)₆]²⁺: Psi4's energy in water changes by 0.11 eV on another tiling of its cavity."]}, "run_times": ["a search by a learned potential (OrbMol-v2, with a cheap continuum), with single points and forces by B3LYP-D4 in C-PCM water in PySCF, 3 runs (28 to 29 atoms): 571 to 647 s each on 16 vCPUs (AMD EPYC).", "relaxation of the likeliest forms by B3LYP-D4 in C-PCM water, in PySCF, 2 runs (28 to 29 atoms): 764 to 1,103 s each on 16 vCPUs (AMD EPYC, Intel Xeon).", "a search by a learned potential (OrbMol-v2, with a cheap continuum), with single points by B3LYP-D4 in C-PCM water in PySCF (3 atoms): 18 s on 8 vCPUs (AMD EPYC).", "relaxation of the likeliest forms by B3LYP-D4 in C-PCM water, in PySCF (3 atoms): 17 s on 4 vCPUs (AMD EPYC).", "vibrations by B3LYP-D4 in C-PCM water, in PySCF (3 atoms): 5 s on 4 vCPUs (AMD EPYC).", "def2-TZVPD single points in PySCF, in four functionals in SMD water, and in ωB97M-V also in C-PCM and a vacuum, 6 runs (3 to 26 atoms): 11 to 1,238 s each on 4 vCPUs (AMD EPYC, Intel Xeon).", "def2-TZVPD single points in PySCF, in four functionals in SMD water, and in ωB97M-V also in C-PCM and a vacuum, 3 runs (28 to 29 atoms): 830 to 1,013 s each on 8 vCPUs (AMD EPYC).", "vibrations by B3LYP-D4 in C-PCM water, in PySCF, 6 runs (22 to 29 atoms): 682 to 1,323 s each on 16 vCPUs (AMD EPYC, Intel Xeon).", "a search of outer waters by a learned potential (OrbMol-v2, with a cheap continuum), 4 runs (58 to 65 atoms): 739 to 1,557 s each on 32 vCPUs (AMD EPYC, Intel Xeon).", "relaxation with outer waters by B3LYP-D4 in C-PCM water, in PySCF, 6 runs (62 to 65 atoms): 1,129 to 2,176 s each on 32 vCPUs (AMD EPYC, Intel Xeon).", "a search of outer waters by a learned potential (OrbMol-v2, with a cheap continuum), with a closed-shell stand-in for the centre, 4 runs (58 to 65 atoms): 1,528 to 2,514 s each on 32 vCPUs (AMD EPYC).", "def2-TZVPD single points in PySCF, in three functionals in SMD water, 4 runs (58 to 65 atoms): 1,064 to 1,505 s each on 32 vCPUs (AMD EPYC).", "vibrations with outer waters by B3LYP-D4 in C-PCM water, in PySCF, 7 runs (58 to 65 atoms): 1,991 to 3,498 s each on 32 vCPUs (AMD EPYC, Intel Xeon).", "relaxation with outer waters by B3LYP-D4 in C-PCM water, in PySCF, 2 runs (58 atoms): 1,197 to 1,331 s each on 16 vCPUs (AMD EPYC, Intel Xeon).", "ωB97M-V/def2-QZVPPD single point in SMD water, in PySCF, 2 runs (22 to 29 atoms): 232 to 426 s each on 16 vCPUs (AMD EPYC, Intel Xeon).", "ωB97M-V/def2-QZVPPD single point in SMD water, in PySCF (3 atoms): 8 s on 4 vCPUs (AMD EPYC)."]}